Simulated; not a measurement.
{"material": "amorphous SiO₂/largely crystalline HfO₂ with an oxide layer of 75% Yb and 25% Ti", "family": "dipole layers between amorphous silica and largely crystalline hafnia", "design": {"dopant": "Ti", "codopant": "Yb", "share": 75}, "added_cations_1e14_per_cm2": {"Ti": 1.81, "Yb": 5.44}, "method": "Learned potentials made this structure. NEP89 quenched the two films, and PET-MAD relaxed them, and then, with every mass set to 25 u, melted the middle of the stack at 5000 K, held it at 3200 K for 4.5 ps, cooled it to 1400 K in 9 ps and then to 100 K, and relaxed it. r²SCAN in VASP at 420 eV (PAW, Γ point, dipole correction) then relaxed it for up to 12 steps, towards 0.12 eV/Å. Atoms tagged 0 stayed where the potentials put them, and those tagged 2 moved as one body. A threshold shift is the vacuum step of a blank, which is the same stack with a layer of HfO₂, less this stack's. The learned potential is poor for open 4f shells, so it melted Lu in place of Yb, and only the DFT relaxation tells the two apart. There Yb is trivalent, with its 4f electrons held in the core, so their levels are left out of the gap. Our DFT code has no PAW file of Eu, Gd or Yb with 4f in the core, so VASP calculated these cells. The undoped ones are our DFT code's.", "check_against_measurements": "This method missed its check: for six elements, differences between mean shifts were 0.32 V off, where 0.25 was allowed and predicting no change gives 0.44. That supports a large change's direction, and not its size. The other quantities are unchecked. Measured with Ti alone, in other stacks: about +0.25 V for 1 nm of its oxide (Maeng et al., Applied Physics Letters 96, 082905, 2010). No measured shift was compared for Yb.", "limits": "There is no silicon channel, gate metal or fixed charge, and the layer was put at the interface by hand. The potentials have no explicit long-range electrostatics. PET-MAD's energies favour large dipoles more than r²SCAN's do, so it probably exaggerates differences between layers. The slab's free faces can set its gap. The melt's height is fixed by an assumed volume for each oxide, which the added thickness mostly repeats.", "note": "This is one small glass. Its step scatters from glass to glass by 0.6 to 1.2 V, depending on the layer, so only the mean of many is a prediction. A state's shares are of its weight inside VASP's PAW spheres, and another division would give other shares.", "zero_of_the_shifts": "The blank only adds HfO₂ to HfO₂, which should shift nothing, yet its vacuum step lies 0.26 ± 0.05 V from that of the stack with no layer, for an unknown cause. So the zero of these shifts is unsure by about that much, and those from the blank were mostly more negative than the measured ones. This layer's mean shift is negative from the blank and positive from the stack with no layer, so the calculation doesn't show which way it moves a threshold.", "threshold_shift_of_all_cells_V": {"mean": -0.137, "standard_error": 0.068, "cells": 126, "mean_from_the_stack_with_no_layer": 0.123}, "r2SCAN": {"vacuum_step_hafnia_less_silica_eV": -1.025, "slab_gap_eV": 3.527, "highest_filled_state_shares": {"Si": 0.0, "O": 0.92, "Hf": 0.06, "Yb": 0.02, "Ti": 0.0}, "lowest_empty_state_shares": {"Si": 0.0, "O": 0.11, "Hf": 0.02, "Yb": 0.1, "Ti": 0.77}, "threshold_shift_V": -0.518, "largest_force_left_eV_per_angstrom": 0.18, "dopants": {"Ti": {"effective_coordination_number": 4.09, "oxygen_bond_angstrom": 1.836, "share_of_its_oxygens_on_Si": 0.25, "share_of_its_oxygens_on_Hf": 0.25}, "Yb": {"effective_coordination_number": 5.32, "oxygen_bond_angstrom": 2.186, "share_of_its_oxygens_on_Si": 0.39, "share_of_its_oxygens_on_Hf": 0.64}}, "Si_O_Si_bridges": 42, "oxygens_on_one_Si": 12, "O_O_bonds": 0}, "structure_from_the_learned_potentials": {"cell_angstrom": [10.5, 10.5, 29.0], "elements": "Si O Si Si Si O O O O Si O O Si O O O O O Si O O Si O O Si Si O Si O Si O O O O Si O O Si O Si O O O Si Si O Si Si Si O Si O O O Si O O O O O O O O Si O O O O O Si O O Hf O Hf O O O O O O Hf O O O Hf Hf O Hf O O Hf Hf Hf O O Hf O Hf O O Hf Hf Hf O Hf O O O Hf O O Hf Hf Hf O O O O O O Hf O O Hf O O O O O O O O O O Hf O O Hf Hf O O O O O O O Yb O Yb Yb O O O O O O O O Ti O Ti Yb Yb Yb", "tags": "000010011100010000011100110110011101101110000110110000111001101111001000221212122212212122222111211121122122221122122121122111222221111112111111111111111111111111111", "positions_angstrom": [[8.664, 9.329, 6.286], [10.185, 8.838, 6.225], [7.684, 6.596, 6.139], [7.259, 2.282, 8.565], [8.685, 8.497, 11.235], [2.057, 10.131, 6.207], [5.978, 1.662, 7.771], [2.845, 5.886, 11.738], [3.491, 10.412, 12.318], [2.809, 2.365, 9.159], [9.453, 3.037, 5.292], [3.985, 9.291, 7.682], [4.941, 5.082, 6.312], [10.454, 0.116, 9.704], [10.035, 4.465, 7.541], [1.264, 8.725, 8.271], [8.048, 9.364, 7.806], [1.68, 3.224, 8.338], [7.469, 8.053, 8.606], [2.776, 6.541, 14.365], [3.605, 7.308, 9.543], [2.692, 1.314, 12.154], [6.226, 5.941, 5.796], [8.746, 0.332, 5.676], [5.259, 4.418, 9.269], [4.039, 6.571, 10.916], [8.416, 2.32, 7.45], [9.205, 0.803, 10.54], [4.112, 3.288, 9.427], [5.539, 1.998, 6.226], [4.389, 0.881, 5.955], [0.484, 6.434, 12.386], [9.926, 8.117, 10.229], [7.917, 1.34, 9.712], [3.386, 0.126, 6.997], [2.438, 1.806, 10.632], [0.42, 4.996, 9.988], [2.026, 5.938, 6.16], [8.705, 10.117, 11.542], [4.743, 9.473, 11.813], [6.718, 3.689, 9.198], [6.88, 1.986, 5.303], [7.811, 8.13, 5.538], [4.512, 8.522, 8.984], [0.859, 4.606, 8.455], [9.671, 2.042, 11.458], [0.091, 2.383, 12.743], [1.22, 8.806, 6.649], [10.481, 5.067, 11.566], [5.173, 5.463, 10.542], [9.922, 4.499, 5.912], [8.8, 5.603, 5.517], [1.813, 5.718, 7.761], [5.887, 7.891, 8.465], [2.438, 7.759, 15.408], [0.868, 3.824, 12.318], [8.512, 7.941, 12.724], [4.932, 5.23, 7.916], [3.539, 5.602, 5.694], [1.652, 8.863, 11.022], [9.844, 2.604, 14.138], [0.9, 5.006, 5.396], [4.805, 9.585, 10.188], [0.646, 9.099, 9.757], [7.503, 8.086, 10.222], [5.366, 6.519, 17.317], [4.967, 3.49, 6.002], [1.839, 7.519, 5.907], [4.197, 7.864, 12.012], [8.409, 1.913, 5.879], [7.998, 6.759, 7.754], [3.024, 1.074, 8.24], [6.267, 5.232, 22.182], [7.379, 3.483, 21.891], [2.277, 1.177, 18.372], [10.1, 10.48, 21.694], [6.295, 1.792, 20.127], [7.71, 1.734, 23.705], [8.798, 1.805, 19.118], [4.901, 1.73, 23.657], [10.099, 3.476, 21.69], [3.603, 10.48, 23.28], [10.248, 7.185, 18.157], [2.131, 10.479, 21.888], [7.381, 10.485, 21.892], [1.699, 6.978, 18.992], [1.016, 1.73, 22.171], [7.442, 7.037, 18.597], [1.017, 8.73, 22.173], [2.459, 8.731, 23.703], [2.458, 1.732, 23.697], [8.855, 3.48, 23.278], [1.017, 5.229, 22.172], [7.164, 3.397, 19.236], [6.298, 8.903, 15.718], [5.731, 8.728, 19.986], [6.268, 8.734, 22.18], [1.867, 3.328, 15.03], [9.109, 6.888, 19.737], [6.185, 5.141, 20.115], [4.851, 10.483, 21.697], [5.422, 6.823, 19.327], [1.929, 7.71, 12.66], [8.854, 10.482, 23.28], [7.712, 5.231, 23.708], [9.834, 10.447, 19.485], [10.153, 1.731, 23.65], [4.902, 5.231, 23.656], [2.129, 6.98, 21.89], [6.265, 1.733, 22.181], [10.356, 3.059, 17.302], [3.628, 10.07, 18.373], [3.604, 6.979, 23.282], [3.601, 3.48, 23.28], [5.122, 0.16, 19.563], [10.098, 6.979, 21.69], [4.901, 8.73, 23.653], [0.752, 5.406, 19.949], [2.458, 5.23, 23.702], [8.859, 9.922, 17.71], [0.761, 1.602, 19.989], [8.857, 6.98, 23.281], [7.711, 8.736, 23.707], [3.674, 1.69, 19.802], [10.485, 3.434, 19.264], [3.497, 5.967, 19.391], [4.85, 6.98, 21.697], [10.153, 5.228, 23.647], [4.85, 3.48, 21.698], [2.13, 3.482, 21.885], [10.153, 8.725, 23.649], [0.792, 10.354, 18.0], [1.216, 8.53, 20.041], [8.194, 0.64, 15.277], [7.334, 3.137, 17.249], [7.195, 7.417, 16.586], [8.782, 4.628, 19.455], [7.379, 6.984, 21.897], [7.897, 1.098, 17.104], [3.772, 3.758, 19.714], [2.094, 3.379, 18.721], [8.905, 8.792, 20.112], [5.138, 3.706, 18.356], [8.814, 8.004, 15.456], [6.037, 9.722, 12.652], [3.046, 1.423, 16.54], [4.383, 4.004, 15.021], [10.431, 8.758, 16.65], [3.544, 8.864, 15.283], [8.91, 6.175, 13.948], [2.734, 4.575, 13.539], [7.231, 5.814, 15.394], [5.148, 1.27, 15.021], [6.163, 0.412, 17.816], [3.445, 2.457, 13.038], [10.322, 5.237, 15.197], [8.992, 4.987, 12.096], [1.211, 1.194, 12.829], [1.125, 8.359, 14.535], [0.157, 3.553, 15.544], [1.948, 7.501, 16.946], [3.739, 2.287, 15.004], [7.555, 9.563, 14.095], [4.642, 10.199, 16.36], [5.809, 4.549, 16.435]]}, "structure_after_r2SCAN": {"cell_angstrom": [10.5, 10.5, 29.0], "elements": "Si O Si Si Si O O O O Si O O Si O O O O O Si O O Si O O Si Si O Si O Si O O O O Si O O Si O Si O O O Si Si O Si Si Si O Si O O O Si O O O O O O O O Si O O O O O Si O O Hf O Hf O O O O O O Hf O O O Hf Hf O Hf O O Hf Hf Hf O O Hf O Hf O O Hf Hf Hf O Hf O O O Hf O O Hf Hf Hf O O O O O O Hf O O Hf O O O O O O O O O O Hf O O Hf Hf O O O O O O O Yb O Yb Yb O O O O O O O O Ti O Ti Yb Yb Yb", "tags": "000010011100010000011100110110011101101110000110110000111001101111001000221212122212212122222111211121122122221122122121122111222221111112111111111111111111111111111", "positions_angstrom": [[8.664, 9.329, 6.286], [10.185, 8.838, 6.225], [7.684, 6.596, 6.139], [7.259, 2.282, 8.565], [8.737, 8.416, 11.166], [2.057, 10.131, 6.207], [5.978, 1.662, 7.771], [2.85, 5.849, 11.611], [3.504, 10.344, 12.299], [2.81, 2.365, 9.149], [9.453, 3.037, 5.292], [3.985, 9.291, 7.682], [4.941, 5.082, 6.312], [10.428, 0.086, 9.66], [10.035, 4.465, 7.541], [1.264, 8.725, 8.271], [8.048, 9.364, 7.806], [1.68, 3.224, 8.338], [7.469, 8.053, 8.606], [2.955, 6.48, 14.164], [3.604, 7.295, 9.499], [2.731, 1.254, 12.091], [6.226, 5.941, 5.796], [8.746, 0.332, 5.676], [5.271, 4.408, 9.259], [4.067, 6.546, 10.853], [8.416, 2.32, 7.45], [9.196, 0.762, 10.518], [4.112, 3.29, 9.437], [5.539, 1.998, 6.226], [4.389, 0.881, 5.955], [0.546, 6.38, 12.353], [9.948, 8.06, 10.138], [7.905, 1.316, 9.705], [3.386, 0.126, 6.997], [2.424, 1.742, 10.584], [0.447, 5.026, 9.951], [2.026, 5.938, 6.16], [8.734, 10.036, 11.508], [4.775, 9.427, 11.806], [6.73, 3.687, 9.189], [6.88, 1.986, 5.303], [7.811, 8.13, 5.538], [4.512, 8.522, 8.984], [0.859, 4.606, 8.455], [9.699, 1.984, 11.43], [0.157, 2.371, 12.67], [1.22, 8.806, 6.649], [10.559, 5.024, 11.517], [5.222, 5.459, 10.523], [9.922, 4.499, 5.912], [8.8, 5.603, 5.517], [1.813, 5.718, 7.761], [5.887, 7.891, 8.465], [2.754, 7.708, 15.218], [0.974, 3.772, 12.197], [8.613, 7.807, 12.626], [4.932, 5.23, 7.916], [3.539, 5.602, 5.694], [1.646, 8.867, 10.999], [9.927, 2.683, 14.053], [0.9, 5.006, 5.396], [4.811, 9.578, 10.183], [0.651, 9.092, 9.732], [7.512, 8.037, 10.211], [5.661, 6.288, 17.062], [4.967, 3.49, 6.002], [1.839, 7.519, 5.907], [4.226, 7.818, 11.955], [8.409, 1.913, 5.879], [7.998, 6.759, 7.754], [3.024, 1.074, 8.24], [6.692, 5.004, 21.824], [7.804, 3.254, 21.533], [2.612, 0.944, 18.088], [10.525, 10.252, 21.336], [6.669, 1.575, 19.798], [8.134, 1.505, 23.347], [9.146, 1.656, 18.888], [5.325, 1.501, 23.299], [10.524, 3.247, 21.332], [4.028, 10.251, 22.922], [10.642, 6.924, 17.916], [2.556, 10.25, 21.53], [7.805, 10.256, 21.534], [2.088, 6.738, 18.712], [1.44, 1.501, 21.813], [7.78, 6.868, 18.294], [1.442, 8.501, 21.815], [2.883, 8.502, 23.345], [2.883, 1.504, 23.339], [9.28, 3.251, 22.92], [1.442, 5.0, 21.814], [7.55, 3.211, 18.97], [6.528, 8.762, 15.491], [6.095, 8.528, 19.632], [6.693, 8.505, 21.822], [2.057, 3.27, 14.861], [9.428, 6.687, 19.431], [6.616, 4.956, 19.783], [5.276, 10.254, 21.339], [5.761, 6.607, 19.062], [1.996, 7.664, 12.568], [9.279, 10.254, 22.922], [8.136, 5.002, 23.35], [10.164, 10.307, 19.188], [10.577, 1.502, 23.292], [5.326, 5.003, 23.298], [2.554, 6.751, 21.532], [6.689, 1.504, 21.823], [10.62, 2.838, 17.091], [4.011, 9.909, 18.0], [4.028, 6.75, 22.924], [4.026, 3.251, 22.922], [5.491, -0.031, 19.22], [10.523, 6.75, 21.332], [5.326, 8.501, 23.295], [1.206, 5.121, 19.66], [2.883, 5.001, 23.344], [9.197, 9.829, 17.426], [1.143, 1.389, 19.679], [9.282, 6.752, 22.923], [8.136, 8.508, 23.349], [4.035, 1.468, 19.489], [10.862, 3.248, 19.024], [3.877, 5.71, 19.112], [5.275, 6.752, 21.339], [10.578, 5.0, 23.289], [5.275, 3.252, 21.34], [2.555, 3.253, 21.527], [10.578, 8.497, 23.291], [1.129, 10.123, 17.753], [1.694, 8.3, 19.733], [8.496, 0.526, 14.994], [7.711, 3.0, 16.981], [7.391, 7.25, 16.34], [9.174, 4.452, 19.172], [7.804, 6.755, 21.539], [8.257, 0.983, 16.817], [4.089, 3.52, 19.399], [2.446, 3.133, 18.375], [9.324, 8.593, 19.766], [5.484, 3.486, 18.077], [9.03, 7.844, 15.282], [6.089, 9.662, 12.614], [3.258, 1.246, 16.222], [4.534, 4.002, 14.802], [10.694, 8.536, 16.454], [3.828, 8.814, 14.943], [9.116, 6.058, 13.856], [2.877, 4.52, 13.396], [7.461, 5.644, 15.16], [5.497, 1.397, 14.89], [6.519, 0.28, 17.488], [3.59, 2.396, 12.868], [10.599, 5.257, 15.13], [9.072, 4.887, 12.019], [1.269, 1.178, 12.805], [1.352, 8.314, 14.448], [0.373, 3.534, 15.422], [2.364, 7.392, 16.753], [3.962, 2.245, 14.799], [7.756, 9.446, 13.901], [4.958, 10.159, 16.03], [6.105, 4.304, 16.155]]}, "run_times": ["melt and quench of 2 cells with the learned potential PET-MAD, 64 runs (165 atoms): 2,220 to 6,643 s each on 4 vCPUs (AMD EPYC, Intel Xeon).", "r²SCAN relaxation in VASP, 127 runs (165 atoms): 1,233 to 15,288 s each on 16 vCPUs (AMD EPYC, Intel Xeon).", "HSE06 single point in VASP, 4 runs (165 atoms): 1,239 to 1,842 s each on 16 vCPUs (AMD EPYC, Intel Xeon)."]}